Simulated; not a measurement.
{"material": "amorphous SiO₂/largely crystalline HfO₂ with an oxide layer of 50% P and 50% Zr", "family": "dipole layers between amorphous silica and largely crystalline hafnia", "design": {"dopant": "Zr", "codopant": "P", "share": 50}, "added_cations_1e14_per_cm2": {"P": 3.63, "Zr": 3.63}, "method": "Learned potentials made this structure. NEP89 quenched the two films, and PET-MAD relaxed them, and then, with every mass set to 25 u, melted the middle of the stack at 5000 K, held it at 3200 K for 4.5 ps, cooled it to 1400 K in 9 ps and then to 100 K, and relaxed it. r²SCAN at 500 eV (PAW, Γ point, dipole correction) then relaxed it for up to 12 steps, towards 0.12 eV/Å. Atoms tagged 0 stayed where the potentials put them, and those tagged 2 moved as one body. The undoped stacks' and crystalline oxides' values were calculated beforehand in the DFT code, with the same PAW files. A threshold shift is the vacuum step of a blank, which is the same stack with a layer of HfO₂, less this stack's. In trials with P alone, no chain of bonds joined the silica to the hafnia in 3 of 16 cells. The shift of such a cell is that of two separate faces with the oxide between them, and not of a bonded gate stack.", "check_against_measurements": "This method missed its check: for six elements, differences between mean shifts were 0.32 V off, where 0.25 was allowed and predicting no change gives 0.44. That supports a large change's direction, and not its size. The other quantities are unchecked. No measured shift was compared for P. No measured shift was compared for Zr.", "limits": "There is no silicon channel, gate metal or fixed charge, and the layer was put at the interface by hand. The potentials have no explicit long-range electrostatics. PET-MAD's energies favour large dipoles more than r²SCAN's do, so it probably exaggerates differences between layers. The slab's free faces can set its gap. The melt's height is fixed by an assumed volume for each oxide, which the added thickness mostly repeats.", "note": "This is one small glass. Its step scatters from glass to glass by 0.6 to 1.2 V, depending on the layer, so only the mean of many is a prediction. A state's shares are as the DFT code divides it among the atoms, and another division would give other shares.", "zero_of_the_shifts": "The blank only adds HfO₂ to HfO₂, which should shift nothing, yet its vacuum step lies 0.26 ± 0.05 V from that of the stack with no layer, for an unknown cause. So the zero of these shifts is unsure by about that much, and those from the blank were mostly more negative than the measured ones.", "threshold_shift_of_all_cells_V": {"mean": -0.347, "standard_error": 0.082, "cells": 127, "mean_from_the_stack_with_no_layer": -0.082}, "r2SCAN": {"vacuum_step_hafnia_less_silica_eV": -2.996, "slab_gap_eV": 3.364, "highest_filled_state_shares": {"O": 0.95, "Si": 0.02, "Hf": 0.01, "P": 0.0, "Zr": 0.02}, "lowest_empty_state_shares": {"O": 0.46, "Si": 0.0, "Hf": 0.54, "P": 0.0, "Zr": 0.0}, "threshold_shift_V": 1.219, "largest_force_left_eV_per_angstrom": 0.088, "dopants": {"P": {"effective_coordination_number": 3.94, "oxygen_bond_angstrom": 1.535, "share_of_its_oxygens_on_Si": 0.07, "share_of_its_oxygens_on_Hf": 0.8}, "Zr": {"effective_coordination_number": 4.16, "oxygen_bond_angstrom": 2.015, "share_of_its_oxygens_on_Si": 0.44, "share_of_its_oxygens_on_Hf": 0.5}}, "Si_O_Si_bridges": 42, "oxygens_on_one_Si": 12, "O_O_bonds": 0}, "structure_from_the_learned_potentials": {"cell_angstrom": [10.5, 10.5, 30.0], "elements": "O O Si O Si Si Si O O O O Si O O O O O O O Si O Si O Si O Si Si O O Si O Si O O O O O Si O O Si O Si Si O O Si O O O O Si Si O O O Si O Si O O O O O O O O Si O Si Si O O O O O Hf O O Hf Hf Hf O O Hf O O O O O Hf O O Hf Hf Hf Hf O O O O O Hf O Hf O O O Hf O O O O O O O Hf Hf Hf Hf Hf O Hf Hf O O O O O O Hf O O Hf O O O Hf O O Hf O O O P O O O O O O P Zr O O P O P O O Zr O Zr O O O O O Zr O", "tags": "10101110010010010110101010010010010000111011101000000100111001110110001011212111111121122221121212111121122121122222111111212111111121111221111111111111111111111111111111", "positions_angstrom": [[3.369, 1.432, 9.974], [4.858, 1.587, 7.583], [4.94, 6.801, 9.493], [4.294, 5.002, 6.661], [8.861, 1.2, 11.067], [3.57, 2.102, 11.454], [3.771, 9.179, 14.952], [9.667, 4.363, 6.066], [8.791, 8.791, 8.209], [9.525, 0.842, 12.484], [9.619, 6.216, 7.729], [8.195, 3.984, 6.686], [3.953, 6.058, 10.53], [8.882, 0.385, 5.114], [7.023, 5.058, 6.33], [9.449, 2.554, 10.401], [2.601, 3.229, 5.85], [3.562, 0.752, 12.347], [7.262, 4.034, 10.627], [2.325, 1.642, 5.95], [3.099, 8.969, 13.474], [7.65, 1.052, 5.96], [5.667, 5.746, 15.198], [9.894, 7.629, 8.465], [5.44, 9.482, 12.192], [5.708, 5.776, 6.918], [1.197, 8.036, 6.19], [9.14, 6.508, 12.206], [0.794, 8.129, 7.787], [0.125, 5.529, 6.635], [5.957, 7.727, 10.357], [8.999, 10.402, 8.215], [2.305, 1.253, 7.554], [6.462, 7.217, 13.002], [0.942, 1.291, 5.208], [7.701, 0.554, 7.512], [5.988, 5.991, 8.506], [3.509, 1.893, 8.46], [5.0, 2.844, 11.369], [8.018, 8.788, 11.599], [5.344, 6.883, 14.122], [0.524, 9.231, 5.337], [6.486, 8.296, 11.775], [3.821, 9.691, 12.137], [1.219, 5.716, 11.78], [8.339, 3.732, 8.283], [10.128, 5.321, 11.737], [3.242, 3.494, 8.47], [4.696, 9.592, 7.026], [5.389, 7.23, 6.256], [7.774, 2.646, 5.907], [4.857, 0.524, 6.325], [4.173, 8.086, 6.934], [9.708, 5.023, 10.191], [3.883, 7.493, 8.428], [3.593, 0.827, 5.341], [8.68, 3.848, 9.84], [3.947, 1.505, 17.555], [9.453, 7.998, 11.624], [1.544, 5.079, 7.295], [6.196, 0.616, 5.427], [7.27, 1.512, 11.362], [2.532, 3.136, 12.082], [10.065, 7.73, 10.107], [0.556, 6.672, 5.569], [9.092, 0.193, 9.808], [4.011, 6.4, 13.342], [10.387, 0.167, 5.694], [2.803, 8.039, 6.073], [2.924, 4.26, 7.065], [6.566, 2.951, 11.595], [10.269, 0.291, 7.305], [2.843, 2.759, 22.276], [8.441, 1.043, 22.131], [6.128, 4.474, 23.062], [8.958, 9.69, 15.227], [1.854, 6.22, 24.039], [5.118, 6.292, 21.494], [3.853, 4.586, 20.206], [8.758, 4.392, 19.756], [8.844, 7.871, 19.968], [1.801, 10.028, 20.232], [3.8, 0.229, 15.334], [8.474, 7.731, 22.04], [9.539, 0.971, 23.817], [10.128, 2.864, 19.321], [2.632, 9.736, 22.195], [6.127, 0.973, 23.069], [8.325, 2.721, 24.163], [3.183, 7.972, 24.0], [7.016, 6.226, 22.444], [5.725, 1.23, 19.109], [1.954, 9.708, 18.266], [1.854, 9.717, 24.042], [4.103, 8.033, 22.138], [7.017, 2.722, 22.444], [8.915, 1.01, 20.045], [8.323, 6.216, 24.159], [7.932, 9.672, 20.539], [5.11, 8.279, 15.006], [0.296, 8.387, 20.375], [7.336, 5.949, 20.147], [9.54, 4.472, 23.804], [0.884, 4.315, 17.772], [1.251, 5.872, 16.358], [3.179, 0.969, 23.99], [0.102, 2.713, 23.1], [6.293, 0.344, 16.837], [7.017, 9.723, 22.447], [7.721, 2.763, 20.391], [2.561, 6.181, 22.098], [8.322, 9.717, 24.17], [0.101, 6.219, 23.103], [0.101, 9.717, 23.112], [6.126, 7.973, 23.071], [0.814, 4.466, 24.877], [4.112, 4.424, 22.231], [4.127, 0.966, 22.216], [9.679, 1.072, 14.458], [1.368, 6.702, 20.372], [4.364, 4.584, 16.093], [2.117, 2.977, 19.41], [9.539, 7.972, 23.812], [2.205, 0.346, 16.593], [3.181, 4.473, 23.989], [9.98, 5.971, 20.049], [10.048, 4.776, 15.655], [5.012, 7.18, 18.57], [8.141, 8.111, 18.166], [3.323, 6.222, 16.739], [5.424, 5.6, 19.414], [5.111, 9.703, 21.621], [0.813, 0.972, 24.886], [4.109, 2.622, 19.432], [9.341, 2.404, 16.202], [8.911, 0.348, 18.189], [8.531, 4.524, 22.025], [1.852, 2.718, 24.037], [0.812, 7.966, 24.884], [5.152, 2.702, 21.382], [3.27, 7.938, 17.973], [5.038, 4.106, 18.039], [1.704, 6.709, 18.483], [2.985, 8.097, 20.266], [5.171, 0.511, 17.866], [0.829, 10.383, 15.241], [7.59, 1.67, 14.47], [2.642, 8.674, 16.049], [8.513, 4.343, 17.688], [10.498, 8.599, 12.702], [3.319, 0.903, 20.327], [8.995, 3.871, 16.268], [8.013, 9.687, 16.965], [5.483, 2.99, 15.203], [0.782, 2.221, 14.289], [0.947, 2.978, 18.452], [1.102, 1.795, 17.512], [6.848, 2.977, 14.549], [2.56, 4.22, 15.315], [4.556, 9.639, 18.063], [0.439, 8.383, 14.731], [10.055, 4.104, 12.773], [2.794, 6.917, 11.891], [1.38, 6.592, 14.436], [0.041, 7.481, 16.423], [6.754, 3.567, 13.117], [0.245, 0.617, 20.542], [3.123, 8.749, 11.042], [1.404, 3.85, 13.566], [7.716, 4.057, 15.333]]}, "structure_after_r2SCAN": {"cell_angstrom": [10.5, 10.5, 30.0], "elements": "O O Si O Si Si Si O O O O Si O O O O O O O Si O Si O Si O Si Si O O Si O Si O O O O O Si O O Si O Si Si O O Si O O O O Si Si O O O Si O Si O O O O O O O O Si O Si Si O O O O O Hf O O Hf Hf Hf O O Hf O O O O O Hf O O Hf Hf Hf Hf O O O O O Hf O Hf O O O Hf O O O O O O O Hf Hf Hf Hf Hf O Hf Hf O O O O O O Hf O O Hf O O O Hf O O Hf O O O P O O O O O O P Zr O O P O P O O Zr O Zr O O O O O Zr O", "tags": "10101110010010010110101010010010010000111011101000000100111001110110001011212111111121122221121212111121122121122222111111212111111121111221111111111111111111111111111111", "positions_angstrom": [[3.448, 1.377, 9.961], [4.858, 1.587, 7.583], [4.966, 6.819, 9.464], [4.294, 5.002, 6.661], [8.971, 1.127, 11.052], [3.591, 1.913, 11.483], [4.017, 8.82, 14.826], [9.667, 4.363, 6.066], [8.791, 8.791, 8.209], [9.723, 0.714, 12.407], [9.619, 6.216, 7.729], [8.195, 3.984, 6.686], [4.074, 5.985, 10.515], [8.882, 0.385, 5.114], [7.023, 5.058, 6.33], [9.46, 2.525, 10.402], [2.601, 3.229, 5.85], [3.458, 0.525, 12.314], [7.175, 3.835, 10.594], [2.325, 1.642, 5.95], [3.215, 8.646, 13.406], [7.65, 1.052, 5.96], [5.901, 5.381, 14.981], [9.894, 7.629, 8.465], [5.481, 9.35, 12.225], [5.708, 5.776, 6.918], [1.197, 8.036, 6.19], [9.286, 6.472, 12.313], [0.794, 8.129, 7.787], [0.125, 5.529, 6.635], [6.0, 7.801, 10.253], [8.999, 10.402, 8.215], [2.305, 1.253, 7.554], [6.507, 6.966, 12.766], [0.942, 1.291, 5.208], [7.701, 0.554, 7.512], [5.988, 5.991, 8.506], [3.509, 1.893, 8.46], [5.059, 2.562, 11.607], [8.093, 8.704, 11.65], [5.488, 6.525, 13.937], [0.524, 9.231, 5.337], [6.55, 8.21, 11.709], [3.857, 9.499, 12.083], [1.268, 5.571, 11.658], [8.339, 3.732, 8.283], [10.164, 5.237, 11.744], [3.242, 3.494, 8.47], [4.696, 9.592, 7.026], [5.389, 7.23, 6.256], [7.774, 2.646, 5.907], [4.857, 0.524, 6.325], [4.173, 8.086, 6.934], [9.568, 5.008, 10.253], [3.883, 7.493, 8.428], [3.593, 0.827, 5.341], [8.624, 3.785, 9.845], [4.339, 1.093, 17.417], [9.544, 7.932, 11.631], [1.544, 5.079, 7.295], [6.196, 0.616, 5.427], [7.376, 1.325, 11.39], [2.569, 2.998, 12.048], [10.078, 7.67, 10.104], [0.556, 6.672, 5.569], [9.183, 0.145, 9.795], [4.092, 6.066, 13.286], [10.387, 0.167, 5.694], [2.803, 8.039, 6.073], [2.924, 4.26, 7.065], [6.63, 2.735, 11.629], [10.269, 0.291, 7.305], [3.244, 2.344, 22.127], [8.862, 0.617, 21.976], [6.548, 4.052, 22.908], [9.27, 9.333, 15.098], [2.273, 5.798, 23.885], [5.533, 5.87, 21.348], [4.253, 4.181, 20.06], [9.175, 3.992, 19.668], [9.257, 7.45, 19.835], [2.187, 9.626, 20.112], [4.106, -0.132, 15.19], [8.887, 7.323, 21.902], [9.958, 0.55, 23.662], [10.508, 2.459, 19.153], [3.055, 9.316, 22.054], [6.546, 0.552, 22.915], [8.744, 2.3, 24.009], [3.602, 7.55, 23.846], [7.436, 5.804, 22.29], [6.127, 0.842, 18.954], [2.338, 9.392, 18.159], [2.273, 9.296, 23.888], [4.52, 7.612, 21.98], [7.436, 2.301, 22.29], [9.302, 0.596, 19.868], [8.742, 5.794, 24.005], [8.338, 9.25, 20.402], [5.321, 7.895, 14.875], [0.713, 7.978, 20.278], [7.748, 5.557, 20.049], [9.96, 4.05, 23.65], [1.227, 4.051, 17.74], [1.513, 5.623, 16.274], [3.598, 0.548, 23.836], [0.521, 2.292, 22.946], [6.697, -0.085, 16.703], [7.436, 9.302, 22.293], [8.121, 2.349, 20.263], [2.983, 5.772, 21.957], [8.742, 9.296, 24.016], [0.52, 5.798, 22.949], [0.52, 9.296, 22.958], [6.546, 7.552, 22.917], [1.233, 4.045, 24.722], [4.53, 4.006, 22.08], [4.549, 0.547, 22.056], [9.937, 0.812, 14.368], [1.78, 6.299, 20.213], [4.598, 4.26, 15.93], [2.503, 2.566, 19.226], [9.958, 7.55, 23.658], [2.538, 0.016, 16.465], [3.6, 4.052, 23.834], [10.408, 5.561, 19.954], [10.31, 4.472, 15.64], [5.384, 6.755, 18.433], [8.474, 7.619, 18.073], [3.634, 5.921, 16.604], [5.836, 5.186, 19.246], [5.529, 9.281, 21.468], [1.233, 0.55, 24.732], [4.496, 2.222, 19.264], [9.59, 2.091, 16.185], [9.327, -0.156, 18.05], [8.961, 4.097, 21.883], [2.272, 2.297, 23.883], [1.232, 7.544, 24.73], [5.558, 2.289, 21.235], [3.657, 7.592, 17.838], [5.348, 3.749, 17.864], [2.017, 6.452, 18.319], [3.398, 7.692, 20.114], [5.571, 0.112, 17.717], [1.122, 10.127, 15.138], [7.869, 1.398, 14.41], [2.916, 8.345, 15.96], [8.797, 4.036, 17.652], [10.678, 8.514, 12.644], [3.716, 0.503, 20.194], [9.251, 3.556, 16.232], [8.381, 9.185, 16.845], [5.742, 2.634, 15.161], [0.926, 2.053, 14.205], [1.32, 2.653, 18.285], [1.48, 1.556, 17.253], [7.106, 2.689, 14.51], [2.76, 3.958, 15.238], [4.969, 9.239, 17.943], [0.656, 8.144, 14.628], [10.119, 4.016, 12.779], [2.865, 6.733, 11.867], [1.533, 6.275, 14.318], [0.29, 7.232, 16.339], [7.002, 3.349, 13.119], [0.626, 0.217, 20.38], [3.179, 8.563, 10.986], [1.478, 3.74, 13.522], [7.957, 3.758, 15.336]]}, "run_times": ["melt and quench of 2 cells with the learned potential PET-MAD, 64 runs (170 atoms): 2,089 to 5,265 s each on 4 vCPUs (AMD EPYC, Intel Xeon).", "r²SCAN relaxation, 128 runs (170 atoms): 126 to 1,198 s each on 16 vCPUs (AMD EPYC, Intel Xeon).", "HSE06 single point, 4 runs (170 atoms): 763 to 935 s each on 16 vCPUs (Intel Xeon)."]}